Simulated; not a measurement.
{"formula": "PtGe", "space_group": "Pnma", "property": "relaxed structure and ground state", "method": {"name": "r²SCAN0", "program": "dft", "in_general": "The crystal is relaxed with density functional theory in a plane-wave PAW code, using r²SCAN0, a hybrid of r²SCAN with a quarter of exact exchange, with spin. DFT starts from a learned potential's guess (PET-MAD or PET-OMat) where that lies near the starting structure, and from the starting structure too where the guess goes far. A few collinear magnetic orders are tried wherever a moment survives, and the relaxation keeps the starting symmetry unless such an order lowers it. All this is at 0 K, for perfectly ordered crystals, without zero-point energy, spin–orbit coupling, a Hubbard U or long-range dispersion forces. Here r²SCAN relaxes each crystal first and searches its magnetic orders. r²SCAN0 then relaxes it again on a coarser k-mesh, and its energy is corrected to the usual mesh by the change that r²SCAN shows between the two. In HSE06, where we tested it, that leaves an error of about 2 meV per atom in an insulator, and up to 20 in a metal. Where both functionals give a crystal no moments and a gap of over 0.15 eV, and r²SCAN shows that the coarser mesh displaces its structure, that is corrected in the same way."}, "notes": ["r²SCAN0 began from r²SCAN's result, and ran on a coarser k-mesh. Its energy is corrected to the usual mesh by the change that r²SCAN shows between the two, which in a metal leaves it uncertain by 5 to 20 meV per atom."], "caution": "Some of these results are doubtful; see the notes after them.", "structure": {"cell": {"a": 5.736, "b": 3.666, "c": 6.089}, "sites": [["Pt", "4c", 0.0039, 0.25, 0.1918], ["Ge", "4c", 0.3149, 0.25, 0.914]], "relaxed_in": "r²SCAN0", "starting_structure": "a measured one from the Crystallography Open Database", "before_relaxation": {"space_group": "Pnma", "cell": {"a": 5.719, "b": 3.697, "c": 6.084}, "sites": [["Pt", "4c", 0.0005, 0.25, 0.1908], ["Ge", "4c", 0.315, 0.25, 0.91]]}}, "values": {"volume_Å3_per_atom": 16.0, "density_g_per_cm3": 13.89, "band_gap_eV": 0.0, "magnetic_order": "none"}, "measured": ["Measured at an unlisted temperature: a = 5.719 Å, b = 3.697 Å and c = 6.084 Å (Graeber et al., Acta Crystallographica B 29, 1991, 1973; COD 2107071). The relaxed volume is 0.5% smaller. In the measured cell, the relaxed fractional coordinates put every atom within 0.03 Å of its measured place."], "notes_on_the_results": {"notes": ["Relaxed PtGe: space group Pnma, 8 atoms in the primitive cell, 16.00 Å³ per atom, 13.89 g/cm³", "Neighbours: Pt has 6 Ge at 2.46 to 2.67 Å and 4 Pt (2 at 2.95 and 2 at 2.97 Å). Ge has 6 Pt at 2.46 to 2.67 Å. The shortest Ge–Ge distance is 2.99 Å.", "Formation energy: −0.637 eV per atom, from fcc Pt (space group Fm-3m; taken without spin, since in our test a weakly magnetic state that lay 0.09 eV per atom lower on a coarse k-mesh couldn't be kept through a relaxation) and Ge (space group Fd-3m).", "Magnetism: no moments. No lower state with moments came from a search in r²SCAN, or from a start with high spins in r²SCAN0.", "r²SCAN had relaxed the crystal to 16.42 Å³ per atom.", "Band gap (r²SCAN0): none, so it is a metal."], "on_the_method": {"caveats": ["Formation energy: −0.637 eV per atom, from fcc Pt (space group Fm-3m; taken without spin, since in our test a weakly magnetic state that lay 0.09 eV per atom lower on a coarse k-mesh couldn't be kept through a relaxation) and Ge (space group Fd-3m)."]}}, "run_times": {"this_calculation": ["r²SCAN single point, 7 runs (8 atoms): from 8 s (108 k-points) to 44 s (648 k-points) on 4 vCPUs, summing to 2.5 min.", "r²SCAN relaxation, 2 runs (8 atoms): 8 s (300 k-points, 5 steps) and 10 s (648 k-points, 4 steps) on 16 vCPUs (AMD EPYC).", "r²SCAN0 single point, 3 runs (8 atoms, 108 k-points): from 78 s to 3.3 min (spin-polarised) on 16 vCPUs, summing to 7.3 min.", "r²SCAN0 relaxation (8 atoms, 108 k-points, 6 steps): 3.3 min on 16 vCPUs (AMD EPYC).", "Together these used 3.1 vCPU-hours."]}}